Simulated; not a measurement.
{"formula": "AuRhTe4", "space_group": "C2/m", "property": "Mössbauer parameters", "of": {"nucleus": "197Au"}, "method": {"name": "r²SCAN+rVV10", "program": "dft", "known_error": "Those of linear gold(I) were 11 to 38% too small, and those of square-planar gold(III) up to 1.9 mm/s off, most of all where the measured one is near zero."}, "notes": ["Spin–orbit coupling is left out, which can move the gradients at and beside Au and Te. In our tests it moved some heavy elements' by next to nothing, and Bi's in Bi₂Se₃ by over half."], "caution": "The crystal's structure or ground state is in some doubt; see the notes after the results.", "structure": {"cell": {"a": 12.691, "b": 4.029, "c": 7.208, "beta": 124.33}, "sites": [["Au", "2a", 0, 0, 0], ["Rh", "2d", 0, 0.5, 0.5], ["Te", "4i", 0.1216, 0, 0.7912], ["Te", "4i", 0.3533, 0, 0.6496]], "relaxed_in": "r²SCAN+rVV10", "starting_structure": "a calculated one from the Alexandria database"}, "values": {"sites": {"Au": {"isomer_shift_mm_per_s": null, "quadrupole_splitting_mm_per_s": -2.59, "Vzz_1e21_V_per_m2": -24.4, "asymmetry": 0.06, "Vzz_axis": "towards a neighbouring Te"}}}, "ground_state": {"method": "r²SCAN+rVV10", "program": "dft", "energy_above_hull_meV_per_atom": 24, "magnetic_order": "none"}, "notes_on_the_results": {"notes": ["The parameters are for atoms at rest. Velocities are for the γ ray of 77.3 keV. The splitting has the sign of eQVzz, for the ground level's tabulated quadrupole moment Q of +547 mb (Stone, IAEA, INDC(NDS)-0833, 2021).", "At Au the isomer shift comes out as +2.34 mm/s.", "By Löwdin's projections in the DFT code, Au's d orbitals hold 9.61 electrons, and dxy + dx²−y² − (dxz + dyz)/2 − dz² is +0.10, with z along the axis of Vzz. These counts move charge from anions to cations, so they compare only between sites with like neighbours, and to about 0.03 electron. A positive imbalance makes Vzz more positive, but uneven p orbitals, which aren't counted, often outweigh it.", "The isomer shift is against a source in Pt, from the density at the nucleus by a straight line that is fitted to the measured shifts of 12 sites. It misses those by nearly a fifth of their range, so the shift isn't given as a value.", "The remaining notes are on the crystal's structure and ground state.", "The crystal lies 24 meV per atom above another structure of this formula, one built by analogy with a form of AuIrTe₄, in space group P2/m."]}, "run_times": {"this_property": ["r²SCAN+rVV10 single point with electric field gradients (6 atoms, 2,560 k-points): 74 s on 16 vCPUs (Intel Xeon).", "r²SCAN+rVV10 single point with electric field gradients on a coarser k-mesh as a check (6 atoms, 1,296 k-points): 96 s on 4 vCPUs (Intel Xeon).", "r²SCAN+rVV10 single point (6 atoms, 576 k-points): 17 s on 16 vCPUs (AMD EPYC).", "Together these used 31 vCPU-minutes."]}}